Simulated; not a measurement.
{"formula": "Y4Al2S", "space_group": "C2/m", "property": "electric field gradients and quadrupole couplings", "method": {"name": "r²SCAN", "program": "dft", "known_error": "These runs use the DFT code's usual PAW data, as the ground state did."}, "notes": ["The gradients are for atoms at rest. Vzz is the tensor's principal value of largest size. A coupling is the size of eQVzz/h, for the isotope's tabulated quadrupole moment Q (Stone, IAEA, INDC(NDS)-0833, 2021). A site's number counts its element's sites in the structure's order.", "The gradients are those of the magnetic state, whose order, uneven filling of the orbitals or slight distortion can give a site a gradient or an asymmetry that the structure's symmetry forbids. Where it makes a site's atoms differ, the largest is given. An NQR line leaves out the hyperfine field of that order, which would split it."], "caution": "Some of these results are doubtful; see the notes after them.", "values": {"sites": {"Y1": {"Vzz_1e21_V_per_m2": 4.16, "asymmetry": 0.26}, "Y2": {"Vzz_1e21_V_per_m2": 1.86, "asymmetry": 0.61}, "Al": {"Vzz_1e21_V_per_m2": 1.94, "asymmetry": 0.51, "Vzz_axis": "along b", "isotope": "27Al", "quadrupole_coupling_size_MHz": 6.88, "highest_NQR_line_MHz": 1.97}, "S": {"Vzz_1e21_V_per_m2": -0.87, "asymmetry": 0.06, "isotope": "33S", "quadrupole_coupling_size_MHz": 1.46, "highest_NQR_line_MHz": 0.731}}}, "structure": {"cell": {"a": 12.761, "b": 3.927, "c": 8.752, "beta": 125.4}, "sites": [["Y", "4i", 0.0967, 0, 0.3737], ["Y", "4i", 0.331, 0, 0.9221], ["Al", "4i", 0.3874, 0, 0.3302], ["S", "2a", 0, 0, 0]], "relaxed_in": "r²SCAN", "starting_structure": "a calculated one from the Alexandria database"}, "ground_state": {"method": "r²SCAN", "program": "dft", "energy_above_hull_meV_per_atom": 24, "magnetic_order": "antiferromagnetic"}, "notes_on_the_results": {"notes": ["By Löwdin's projections in the DFT code, Al's p orbital along the axis of Vzz holds 0.78 electrons, and the two across it 0.91 each on average. These counts move charge from anions to cations, so they compare only between sites with like neighbours, and to about 0.03 electron. In our tests an imbalance of under 0.2 electron followed the gradient poorly.", "At Y1, Y2 and S, a coarser mesh of k-points may change the gradient by up to a quarter, or by 0.04 × 10²¹ V/m² where it is small.", "The remaining notes are on the crystal's structure and ground state.", "Only some starts reach its moments, and DFT often gives such a metal moments that the real one lacks, so this one's may not be real."]}, "run_times": {"this_property": ["r²SCAN single point with electric field gradients (14 atoms, 540 k-points, spin-polarised): 2.9 min on 16 vCPUs (Intel Xeon).", "r²SCAN single point with electric field gradients on a coarser k-mesh as a check (14 atoms, 270 k-points, spin-polarised): 72 s on 16 vCPUs (Intel Xeon).", "r²SCAN single point (14 atoms, 270 k-points, spin-polarised): 50 s on 16 vCPUs (AMD EPYC).", "Together these used 79 vCPU-minutes."]}}